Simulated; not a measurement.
{"formula": "Hf2Ni2Pd", "space_group": "P4/mbm", "property": "relaxed structure and formation energy", "method": {"name": "r²SCAN", "program": "dft", "known_error": "On alloys and other crystals with few anions or none in our tests, it missed measured formation enthalpies by 0.05 eV per atom and volumes by 1.5% on average. Its competing phases and elements may have used any of our builds. Put on one zero, their energies agreed within 0.13 meV per atom in nine of ten, but about one magnetic run in fifty ended in another state."}, "notes": ["A learned potential took the relaxation's first steps, and DFT finished it. No distortion of lower symmetry was looked for, except any that an order of spins or orbitals brings, so the crystal may be unstable against one.", "The values with spin–orbit coupling rest on a further run, with no atom moved. All the others leave it out.", "The hull is built from a list of measured and predicted phases of these elements, in the same method. Most of those were relaxed by a learned potential and then loosely by DFT, which in a few left the potential's cell as it was.", "In our tests the cohesive energies of 22 transition metals missed by 0.4 eV per atom on average, and a compound carries its elements' errors in proportion.", "The states at the Fermi level are averaged over about 0.1 eV.", "The formation energy is relative to hcp Hf, ferromagnetic fcc Ni and fcc Pd (ferromagnetic in r²SCAN, unlike the real metal; the moments lower that metal by about 10 meV per Pd atom).", "Our list of phases has no other structure of this formula, so none was compared."], "structure": {"cell": {"a": 6.945, "c": 3.214}, "sites": [["Hf", "4g", 0.1733, 0.6733, 0], ["Ni", "4h", 0.3746, 0.8746, 0.5], ["Pd", "2b", 0, 0, 0.5]], "relaxed_in": "r²SCAN", "before_relaxation": {"source": "a calculated one from the Open Quantum Materials Database", "space_group": "P4/mbm", "cell": {"a": 6.95, "c": 3.257}, "sites": [["Hf", "4g", 0.1738, 0.6738, 0], ["Ni", "4h", 0.3745, 0.8745, 0.5], ["Pd", "2b", 0, 0, 0.5]]}}, "values": {"formation_energy_eV_per_atom": -0.592, "energy_above_hull_meV_per_atom": 10, "cohesive_energy_eV_per_atom": 5.82, "band_gap_eV": 0.0, "states_at_fermi_level_per_eV_per_atom": 0.61, "unenhanced_sommerfeld_coefficient_mJ_per_K2_per_mol_of_atoms": 1.43, "density_g_per_cm3": 12.44, "volume_Å3_per_atom": 15.5, "magnetic_order": "none", "formation_energy_with_spin_orbit_eV_per_atom": -0.598, "band_gap_with_spin_orbit_eV": 0.0, "states_at_fermi_level_with_spin_orbit_per_eV_per_atom": 0.6, "dimensions_of_bonding": 3, "is_polar": false, "nearest_neighbours_Å": {"Ni–Ni": 2.46, "Hf–Ni": 2.55, "Ni–Pd": 2.74}, "neighbours": {"Hf": "6 Ni (2 at 2.55 and 4 at 2.64 Å), 4 Pd at 3.03 Å and 2 Hf at 3.21 Å", "Ni": "1 Ni at 2.46 Å, 6 Hf (2 at 2.55 and 4 at 2.64 Å) and 2 Pd at 2.74 Å", "Pd": "4 Ni at 2.74 Å, 8 Hf at 3.03 Å and 2 Pd at 3.21 Å"}, "lowest_mixture_of_other_formulas": [{"formula": "HfNi", "space_group": "Cmcm", "share_of_atoms": 0.6, "formation_energy_eV_per_atom": -0.5, "structure_is_from": "the Materials Project"}, {"formula": "HfPd3", "space_group": "P6_3/mmc", "share_of_atoms": 0.267, "formation_energy_eV_per_atom": -0.881, "structure_is_from": "the Materials Project"}, {"formula": "HfNi3", "space_group": "R-3m", "share_of_atoms": 0.133, "formation_energy_eV_per_atom": -0.498, "structure_is_from": "the Materials Project"}], "energy_above_that_mixture_meV_per_atom": 10}, "notes_on_the_results": {"notes": ["The relaxed crystal is itself among the listed phases, one from OQMD.", "No lower state came from starting with parallel or opposed spins."]}, "run_times": {"relaxation_and_ground_state": ["The learned potential PET-OMat, first guess at the structure, which DFT may not use (10 atoms): 8 s on 4 vCPUs (AMD EPYC).", "r²SCAN single point, 9 runs: from 15 s (10 atoms, 216 k-points, light settings) to 61 s (10 atoms, 275 k-points, spin-polarised, light settings) on 4 vCPUs, summing to 5.1 min.", "r²SCAN single point, 3 runs: from 5 s (10 atoms, 275 k-points, spin-polarised, light settings) to 21 s (20 atoms, 108 k-points, spin-polarised, light settings) on 16 vCPUs (AMD EPYC), summing to 34 s.", "r²SCAN relaxation (10 atoms, 252 k-points, 5 steps): 31 s on 4 vCPUs (Intel Xeon 6975P-C).", "r²SCAN single point with band energies (10 atoms, 300 k-points, bands at 158 k-points): 12 s on 16 vCPUs (AMD EPYC).", "r²SCAN single point with density of states (10 atoms, 108 k-points, 864-point k-mesh for the density of states): 15 s on 4 vCPUs (AMD EPYC 9R45).", "r²SCAN+SOC single point with density of states (10 atoms, 108 k-points, 864-point k-mesh for the density of states): 22 s on 16 vCPUs (AMD EPYC).", "Together these used 42 vCPU-minutes."]}}